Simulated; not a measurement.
{"formula": "Hf2ON2", "space_group": "P1", "property": "refractive index and optical absorption", "method": {"name": "r²SCAN by independent particles, moved to HSE06's gap, without excitons, local fields, phonons or spin–orbit coupling", "program": "dft", "known_error": "In our tests on 54 crystals with direct gaps over 1.2 eV, it missed the refractive index measured below the gap by 3% on average, while Abbe numbers were about a quarter too high, and absorption near the edge was often only half the measured."}, "notes": ["The onsets share the error of HSE06's gap. In our tests on 150 semiconductors to which it gave 1 to 4 eV, HSE06 missed the measured gap by 0.3 eV on average, and was up to about 1 eV too narrow in ionic ones.", "The remaining notes are on the crystal's structure and ground state.", "The gap in r²SCAN is typically 20 to 30% too narrow, by our tests."], "values": {"refractive_index_at_long_wavelengths": 2.48, "electronic_permittivity": 6.14, "refractive_index_at_589_nm": 2.57, "refractive_index_at_589_nm_by_polarisation": {"at 28° from c": 2.56, "at 47° from a": 2.57, "at 22° from b": 2.59}, "birefringence_at_long_wavelengths": 0.024, "birefringence_at_589_nm": 0.028, "abbe_number": 20, "onset_of_direct_absorption_at_1_per_μm_eV": 3.64, "onset_above_band_gap_eV": 0.57, "onset_of_direct_absorption_at_10_per_μm_eV": 4.18, "direct_absorption_at_589_nm_per_μm": 0, "efficiency_of_an_ideal_solar_cell_0.5_μm_thick_by_direct_absorption_percent": 1.3}, "structure": {"cell": {"a": 8.683, "b": 8.697, "c": 8.703, "alpha": 109.4, "beta": 109.28, "gamma": 109.41}, "sites": [["Hf", "1a", 0, 0, 0], ["Hf", "1a", 0.001, 0.4972, 0.4972], ["Hf", "1a", 0.0451, 0.2463, 0.7127], ["Hf", "1a", 0.219, 0.4575, 0.1695], ["Hf", "1a", 0.238, 0.205, 0.4525], ["Hf", "1a", 0.2668, 0.7203, 0.9865], ["Hf", "1a", 0.2845, 0.9642, 0.7393], ["Hf", "1a", 0.4777, 0.1885, 0.2234], ["Hf", "1a", 0.5068, 0.9293, 0.4328], ["Hf", "1a", 0.509, 0.4319, 0.9317], ["Hf", "1a", 0.5496, 0.7605, 0.7259], ["Hf", "1a", 0.7259, 0.474, 0.6853], ["Hf", "1a", 0.7566, 0.2094, 0.9546], ["Hf", "1a", 0.7657, 0.7199, 0.4655], ["Hf", "1a", 0.7875, 0.9645, 0.2533], ["Hf", "1a", 0.9668, 0.6826, 0.2116], ["O", "1a", 0.21, 0.9414, 0.9457], ["O", "1a", 0.2912, 0.6982, 0.7296], ["O", "1a", 0.4826, 0.4892, 0.703], ["O", "1a", 0.483, 0.6702, 0.4344], ["O", "1a", 0.4968, 0.1844, 0.4833], ["O", "1a", 0.527, 0.2292, 0.0147], ["O", "1a", 0.9873, 0.4869, 0.7407], ["O", "1a", 0.9889, 0.4372, 0.2368], ["N", "1a", 0.0203, 0.254, 0.4568], ["N", "1a", 0.0301, 0.9428, 0.2272], ["N", "1a", 0.0319, 0.7571, 0.4988], ["N", "1a", 0.2226, 0.7223, 0.2064], ["N", "1a", 0.2487, 0.1712, 0.6942], ["N", "1a", 0.2745, 0.2641, 0.2416], ["N", "1a", 0.3016, 0.4911, 0.9748], ["N", "1a", 0.5135, 0.9864, 0.6929], ["N", "1a", 0.5243, 0.9579, 0.1942], ["N", "1a", 0.7063, 0.6783, 0.1936], ["N", "1a", 0.7246, 0.4375, 0.4203], ["N", "1a", 0.7411, 0.977, 0.9991], ["N", "1a", 0.7656, 0.4509, 0.9273], ["N", "1a", 0.7888, 0.9874, 0.5153], ["N", "1a", 0.8003, 0.7473, 0.74], ["N", "1a", 0.9831, 0.208, 0.9231]], "relaxed_in": "r²SCAN", "starting_structure": "a calculated one from the Materials Project"}, "ground_state": {"method": "r²SCAN", "program": "dft", "energy_above_hull_meV_per_atom": 2, "magnetic_order": "none"}, "notes_on_the_results": {"notes": ["Every transition is moved up by 0.73 eV, which makes the least direct gap 3.17 eV, as in HSE06. The band gap in HSE06 is 3.07 eV, and without phonons nothing is absorbed between the two.", "The transition across r²SCAN's least direct gap, at Γ, is weak: its Kane energy 2|p|²/m is 0.13 eV, as a mean over polarisations. The first transition at that point whose mean Kane energy is 1 eV or more lies 1.63 eV higher.", "Direct absorption that is under 1 per μm, but can still matter in a thick piece, begins at the least direct gap of 3.17 eV.", "Some polarisation reaches 1 per μm at 3.38 eV, and at 3.82 eV all of them do, a spread of 0.44 eV. The first polarisation lies nearly perpendicular to the ac plane and the last at 30° from b, 70° apart.", "Up to 10 eV, the mean ε₂, smoothed by 0.1 eV, has a peak of 7.4 at 5.4 eV.", "Sunlight (AM1.5G) offers 1.5 mA/cm² above the band gap of 3.07 eV, of which a film 500 nm thick on a mirror, with no reflection at its front, absorbs 0.5 by direct transitions. With only the radiative loss of a perfect absorber with that gap, a film's efficiency would be 1.3%."]}, "run_times": {"this_property": ["HSE06 single point with band energies (40 atoms, 3×3×3 k-mesh, bands at 8 k-points): 83 s on 32 vCPUs (AMD EPYC).", "r²SCAN single point with independent-particle optics (40 atoms, 48 k-points, 464 bands, k·p interpolation between the k-points): 2.8 min on 16 vCPUs (AMD EPYC).", "r²SCAN single point with independent-particle optics (40 atoms, 48 k-points, 1 k-point for the optics, 135 empty bands): 1.8 min on 16 vCPUs (AMD EPYC).", "Together these used 2.0 vCPU-hours."]}}